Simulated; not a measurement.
{"series": "Responses to fields and strains: ZrO2 with 2 Y on cation sites, 1 X on cation sites and 1 anion vacancy, in a cell of 32 formula units, stress-free", "what_changes": "the element X", "about": "These values are gathered from the members' own records, and the series may have further members that aren't given here. A pair of members is compared in the methods that have both. The methods disagree on it if two put it in opposite orders, each by more than any stated margin, and it's otherwise too close to tell if one is within that margin. Signs are counted likewise. A percentage is null where the mean size is within the margin. Agreement between methods doesn't show that they're right.", "quantities": [{"quantity": "the polar phase's mean static permittivity", "methods_and_checks": ["DFT, for one domain at 0 K, from structures that the learned potential PET-MAD proposed. Each functional has its own relaxations. Against measurements, the static permittivity of stress-free cells in r²SCAN+rVV10 had errors of −31 to +145% (8 values) in HfO2 and its alloys and −11 to +27% (6 values) in ZrO2 and its alloys."], "members": [{"member": "Si", "r²SCAN+rVV10": 26.6, "r²SCAN": 27.1, "PBEsol": 27.8, "LDA": 26.6, "HSE06": 25.6}, {"member": "Ge", "r²SCAN+rVV10": 26.6, "r²SCAN": 27.2, "PBEsol": 28.2, "LDA": 27.3, "HSE06": 26.0}, {"member": "Ce", "r²SCAN+rVV10": 26.0, "r²SCAN": 26.8, "PBEsol": 27.5, "LDA": 26.1, "HSE06": 25.8}, {"member": "Ti", "r²SCAN+rVV10": 26.7, "r²SCAN": 28.2, "PBEsol": 28.0, "LDA": 26.1, "HSE06": 28.1}], "agreement": {"margin": 0.3, "all methods": {"on_each_member's_sign": {"agree": 4, "disagree": 0}, "on_each_pair's_order": {"agree": 0, "disagree": 2, "too_close_to_tell": 4}}, "r²SCAN against r²SCAN+rVV10": {"on_each_member's_sign": {"agree": 4, "disagree": 0}, "on_each_pair's_order": {"agree": 2, "disagree": 0, "too_close_to_tell": 4}, "mean_difference": 0.85, "mean_absolute_difference_as_percent_of_the_mean_size": 3.2, "mean_absolute_difference_in_changes_between_members_as_percent_of_their_mean_size": 152.4}, "PBEsol against r²SCAN+rVV10": {"on_each_member's_sign": {"agree": 4, "disagree": 0}, "on_each_pair's_order": {"agree": 2, "disagree": 0, "too_close_to_tell": 4}, "mean_difference": 1.4, "mean_absolute_difference_as_percent_of_the_mean_size": 5.3, "mean_absolute_difference_in_changes_between_members_as_percent_of_their_mean_size": 66.7}, "LDA against r²SCAN+rVV10": {"on_each_member's_sign": {"agree": 4, "disagree": 0}, "on_each_pair's_order": {"agree": 2, "disagree": 0, "too_close_to_tell": 4}, "mean_difference": 0.05, "mean_absolute_difference_as_percent_of_the_mean_size": 1.3, "mean_absolute_difference_in_changes_between_members_as_percent_of_their_mean_size": 190.5}, "HSE06 against r²SCAN+rVV10": {"on_each_member's_sign": {"agree": 4, "disagree": 0}, "on_each_pair's_order": {"agree": 1, "disagree": 0, "too_close_to_tell": 5}, "mean_difference": -0.1, "mean_absolute_difference_as_percent_of_the_mean_size": 3.0, "mean_absolute_difference_in_changes_between_members_as_percent_of_their_mean_size": 361.9}}}, {"quantity": "the polar phase's e33, in C/m²", "methods_and_checks": ["DFT, for one domain at 0 K, from structures that the learned potential PET-MAD proposed. Each functional has its own relaxations. Signs are for an axis along the polarisation, as counted from the fluorite structure. This quantity wasn't checked against measurements in HfO2 or ZrO2."], "members": [{"member": "Si", "r²SCAN+rVV10": -0.76, "r²SCAN": -0.58, "PBEsol": -0.64, "LDA": -0.96, "HSE06": -0.6}, {"member": "Ge", "r²SCAN+rVV10": -1.17, "r²SCAN": -0.89, "PBEsol": -1.2, "LDA": -1.63, "HSE06": -0.74}, {"member": "Ce", "r²SCAN+rVV10": -1.47, "r²SCAN": -1.28, "PBEsol": -1.34, "LDA": -1.54, "HSE06": -1.16}, {"member": "Ti", "r²SCAN+rVV10": -1.46, "r²SCAN": -1.6, "PBEsol": -1.38, "LDA": -1.52, "HSE06": -2.66}], "agreement": {"margin": 0.015, "all methods": {"on_each_member's_sign": {"agree": 4, "disagree": 0}, "on_each_pair's_order": {"agree": 3, "disagree": 3}}, "r²SCAN against r²SCAN+rVV10": {"on_each_member's_sign": {"agree": 4, "disagree": 0}, "on_each_pair's_order": {"agree": 5, "disagree": 0, "too_close_to_tell": 1}, "mean_difference": 0.127, "mean_absolute_difference_as_percent_of_the_mean_size": 16.3, "mean_absolute_difference_in_changes_between_members_as_percent_of_their_mean_size": 52.5}, "PBEsol against r²SCAN+rVV10": {"on_each_member's_sign": {"agree": 4, "disagree": 0}, "on_each_pair's_order": {"agree": 5, "disagree": 0, "too_close_to_tell": 1}, "mean_difference": 0.075, "mean_absolute_difference_as_percent_of_the_mean_size": 7.4, "mean_absolute_difference_in_changes_between_members_as_percent_of_their_mean_size": 21.5}, "LDA against r²SCAN+rVV10": {"on_each_member's_sign": {"agree": 4, "disagree": 0}, "on_each_pair's_order": {"agree": 3, "disagree": 2, "too_close_to_tell": 1}, "mean_difference": -0.198, "mean_absolute_difference_as_percent_of_the_mean_size": 16.3, "mean_absolute_difference_in_changes_between_members_as_percent_of_their_mean_size": 55.0}, "HSE06 against r²SCAN+rVV10": {"on_each_member's_sign": {"agree": 4, "disagree": 0}, "on_each_pair's_order": {"agree": 5, "disagree": 0, "too_close_to_tell": 1}, "mean_difference": -0.075, "mean_absolute_difference_as_percent_of_the_mean_size": 43.2, "mean_absolute_difference_in_changes_between_members_as_percent_of_their_mean_size": 208.3}}}, {"quantity": "the polar phase's d33 with its plane clamped, in pm/V", "methods_and_checks": ["DFT, for one domain at 0 K, from structures that the learned potential PET-MAD proposed. Each functional has its own relaxations. Signs are for an axis along the polarisation, as counted from the fluorite structure. This quantity wasn't checked against measurements in HfO2 or ZrO2."], "members": [{"member": "Si", "r²SCAN+rVV10": -1.82, "r²SCAN": -1.32, "PBEsol": -1.5, "LDA": -2.37, "HSE06": -1.38}, {"member": "Ge", "r²SCAN+rVV10": -3.06, "r²SCAN": -2.29, "PBEsol": -3.37, "LDA": -4.61, "HSE06": -1.83}, {"member": "Ce", "r²SCAN+rVV10": -4.03, "r²SCAN": -3.48, "PBEsol": -3.77, "LDA": -4.15, "HSE06": -3.02}, {"member": "Ti", "note": "Its own record lists a doubt. The polar phase's softest strain has a modulus of 74 GPa in r²SCAN+rVV10, 63 GPa in r²SCAN, 70 GPa in PBEsol, 76 GPa in LDA and 5 GPa in HSE06, so the constants d that involve it are uncertain.", "r²SCAN+rVV10": -3.9, "r²SCAN": -4.39, "PBEsol": -3.81, "LDA": -4.02, "HSE06": -13.49}], "agreement": {"margin": 0.05, "all methods": {"on_each_member's_sign": {"agree": 4, "disagree": 0}, "on_each_pair's_order": {"agree": 3, "disagree": 3}}, "r²SCAN against r²SCAN+rVV10": {"on_each_member's_sign": {"agree": 4, "disagree": 0}, "on_each_pair's_order": {"agree": 5, "disagree": 1}, "mean_difference": 0.333, "mean_absolute_difference_as_percent_of_the_mean_size": 18.0, "mean_absolute_difference_in_changes_between_members_as_percent_of_their_mean_size": 51.3}, "PBEsol against r²SCAN+rVV10": {"on_each_member's_sign": {"agree": 4, "disagree": 0}, "on_each_pair's_order": {"agree": 5, "disagree": 0, "too_close_to_tell": 1}, "mean_difference": 0.09, "mean_absolute_difference_as_percent_of_the_mean_size": 7.7, "mean_absolute_difference_in_changes_between_members_as_percent_of_their_mean_size": 27.6}, "LDA against r²SCAN+rVV10": {"on_each_member's_sign": {"agree": 4, "disagree": 0}, "on_each_pair's_order": {"agree": 4, "disagree": 2}, "mean_difference": -0.585, "mean_absolute_difference_as_percent_of_the_mean_size": 18.3, "mean_absolute_difference_in_changes_between_members_as_percent_of_their_mean_size": 63.2}, "HSE06 against r²SCAN+rVV10": {"on_each_member's_sign": {"agree": 4, "disagree": 0}, "on_each_pair's_order": {"agree": 5, "disagree": 1}, "mean_difference": -1.73, "mean_absolute_difference_as_percent_of_the_mean_size": 95.8, "mean_absolute_difference_in_changes_between_members_as_percent_of_their_mean_size": 442.2}}}, {"quantity": "the tetragonal phase's mean static permittivity", "methods_and_checks": ["DFT, for one domain at 0 K, from structures that the learned potential PET-MAD proposed. Each functional has its own relaxations. Against measurements, the static permittivity of stress-free cells in r²SCAN+rVV10 had errors of −31 to +145% (8 values) in HfO2 and its alloys and −11 to +27% (6 values) in ZrO2 and its alloys."], "members": [{"member": "Si", "note": "In HSE06 the tetragonal cell has distorted with the cell's own period, and only 79% of the Hf and Zr that could have eight bonds keep them. That can halve its permittivity. The other methods are in a less distorted form.", "r²SCAN+rVV10": 36.2, "r²SCAN": 39.7, "PBEsol": 40.9, "LDA": 33.6, "HSE06": 38.1}, {"member": "Ge", "r²SCAN+rVV10": 34.2, "r²SCAN": 36.9, "PBEsol": 36.5, "LDA": 32.4, "HSE06": 35.5}, {"member": "Ce", "r²SCAN+rVV10": 39.2, "r²SCAN": 43.8, "PBEsol": 42.1, "LDA": 35.3, "HSE06": 42.2}, {"member": "Ti", "r²SCAN+rVV10": 37.6, "r²SCAN": 41.0, "PBEsol": 40.3, "LDA": 35.1, "HSE06": 39.1}], "agreement": {"margin": 0.4, "all methods": {"on_each_member's_sign": {"agree": 4, "disagree": 0}, "on_each_pair's_order": {"agree": 4, "disagree": 1, "too_close_to_tell": 1}}, "r²SCAN against r²SCAN+rVV10": {"on_each_member's_sign": {"agree": 4, "disagree": 0}, "on_each_pair's_order": {"agree": 6, "disagree": 0}, "mean_difference": 3.55, "mean_absolute_difference_as_percent_of_the_mean_size": 9.6, "mean_absolute_difference_in_changes_between_members_as_percent_of_their_mean_size": 35.4}, "PBEsol against r²SCAN+rVV10": {"on_each_member's_sign": {"agree": 4, "disagree": 0}, "on_each_pair's_order": {"agree": 5, "disagree": 1}, "mean_difference": 3.15, "mean_absolute_difference_as_percent_of_the_mean_size": 8.6, "mean_absolute_difference_in_changes_between_members_as_percent_of_their_mean_size": 45.1}, "LDA against r²SCAN+rVV10": {"on_each_member's_sign": {"agree": 4, "disagree": 0}, "on_each_pair's_order": {"agree": 5, "disagree": 0, "too_close_to_tell": 1}, "mean_difference": -2.7, "mean_absolute_difference_as_percent_of_the_mean_size": 7.3, "mean_absolute_difference_in_changes_between_members_as_percent_of_their_mean_size": 39.0}, "HSE06 against r²SCAN+rVV10": {"on_each_member's_sign": {"agree": 4, "disagree": 0}, "on_each_pair's_order": {"agree": 6, "disagree": 0}, "mean_difference": 1.92, "mean_absolute_difference_as_percent_of_the_mean_size": 5.2, "mean_absolute_difference_in_changes_between_members_as_percent_of_their_mean_size": 33.5}}}, {"quantity": "the monoclinic phase's mean static permittivity", "methods_and_checks": ["DFT, for one domain at 0 K, from structures that the learned potential PET-MAD proposed. Each functional has its own relaxations. Against measurements, the static permittivity of stress-free cells in r²SCAN+rVV10 had errors of −31 to +145% (8 values) in HfO2 and its alloys and −11 to +27% (6 values) in ZrO2 and its alloys."], "members": [{"member": "Si", "r²SCAN+rVV10": 19.2, "r²SCAN": 19.6, "PBEsol": 20.1, "LDA": 19.1, "HSE06": 18.9}, {"member": "Ge", "r²SCAN+rVV10": 19.3, "r²SCAN": 19.7, "PBEsol": 20.1, "LDA": 19.0, "HSE06": 19.1}, {"member": "Ce", "r²SCAN+rVV10": 20.2, "r²SCAN": 20.6, "PBEsol": 21.1, "LDA": 19.9, "HSE06": 19.8}, {"member": "Ti", "r²SCAN+rVV10": 19.7, "r²SCAN": 20.1, "PBEsol": 20.6, "LDA": 19.4, "HSE06": 19.3}], "agreement": {"margin": 0.2, "all methods": {"on_each_member's_sign": {"agree": 4, "disagree": 0}, "on_each_pair's_order": {"agree": 4, "disagree": 0, "too_close_to_tell": 2}}, "r²SCAN against r²SCAN+rVV10": {"on_each_member's_sign": {"agree": 4, "disagree": 0}, "on_each_pair's_order": {"agree": 5, "disagree": 0, "too_close_to_tell": 1}, "mean_difference": 0.4, "mean_absolute_difference_as_percent_of_the_mean_size": 2.0, "mean_absolute_difference_in_changes_between_members_as_percent_of_their_mean_size": 0.0}, "PBEsol against r²SCAN+rVV10": {"on_each_member's_sign": {"agree": 4, "disagree": 0}, "on_each_pair's_order": {"agree": 5, "disagree": 0, "too_close_to_tell": 1}, "mean_difference": 0.875, "mean_absolute_difference_as_percent_of_the_mean_size": 4.5, "mean_absolute_difference_in_changes_between_members_as_percent_of_their_mean_size": 8.8}, "LDA against r²SCAN+rVV10": {"on_each_member's_sign": {"agree": 4, "disagree": 0}, "on_each_pair's_order": {"agree": 5, "disagree": 0, "too_close_to_tell": 1}, "mean_difference": -0.25, "mean_absolute_difference_as_percent_of_the_mean_size": 1.3, "mean_absolute_difference_in_changes_between_members_as_percent_of_their_mean_size": 17.6}, "HSE06 against r²SCAN+rVV10": {"on_each_member's_sign": {"agree": 4, "disagree": 0}, "on_each_pair's_order": {"agree": 4, "disagree": 0, "too_close_to_tell": 2}, "mean_difference": -0.325, "mean_absolute_difference_as_percent_of_the_mean_size": 1.7, "mean_absolute_difference_in_changes_between_members_as_percent_of_their_mean_size": 20.6}}}]}